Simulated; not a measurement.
{"material": "amorphous Hf₀.₉Si₀.₁O₂ on 4H-SiC", "family": "amorphous insulators on GaN and silicon carbide", "design": {"channel": "4H-SiC", "host": "Hf", "guest": "Si", "share": 0.1, "nitrogen": 0}, "what": "one periodic stack of amorphous Hf₀.₉Si₀.₁O₂ and 4H-SiC(0001), with two interfaces", "formula": "Hf28C120H24O74Si123", "method": "Quenched from the melt with the learned potential PET-MAD, and partly relaxed in r²SCAN with the channel's inner planes held. The barriers use this stack's line-up, HSE06 edges for the channel, and dielectric-dependent PBE0 edges for the vibrating glass. The channel is two mirrored halves, whose backs are capped with hydrogen and face each other across a gap.", "check_against_measurements": {"summary": "Barriers for holes were compared with 18 photoemission values from three groups, mostly of simple oxides on GaN. A change of insulator within one group's values was 0.63 eV off, against 1.03 eV for predicting no change, but among the metal oxides alone it was hardly better than predicting no change. Barriers for electrons failed the same check (1.6 eV off, no better than no change), and oxynitrides, the interface's own dipole and the other properties are unchecked.", "properties": {"barrier for holes": {"bar": "missed, with an error in a change of 0.63 eV, where 0.5 was allowed and predicting no change gives 1.03", "least_change_taken_as_resolved": "0.65 eV"}}, "failed": {"barrier for electrons": "an error in a change of 1.63 eV, against a bar of 0.50 and 1.60 for predicting no change"}}, "known_limit": "Against 12 measured cases on GaN and SiC, ten of this method's conduction edges were within about 0.8 eV, as often high as low. MgO's was about 3 eV too low, and that of an oxide of Al and Ti 1.5 eV too high. So a change in the barrier for electrons between insulators was no better than predicting none.", "caveats": ["By our own rule, a cell is partly crystallised if its cations' strongest Bragg peak is over half a perfect crystal's. Glassy ones have 0.15 to 0.4 of it, and some lie between.", "The hybrid's gaps of these glasses can miss those of real films by about 2 eV either way. Silica's is 9.9 eV against a measured 8.9 (Afanas'ev and Stesmans, 2000), and MgO's barriers on GaN are 2.3 eV for holes and 0.1 for electrons, against a measured 1.2 and 2.8 (Supardan and colleagues, 2019)."], "against_photoemission": "This very pair wasn't compared. In the check's HfO₂ on 4H-SiC, the insulator's conduction edge over the channel's valence edge is 0.23 eV above one group's measured value, and the barrier for holes is 0.57 eV above one group's measured value. This design may miss by another amount.", "quench_ps": 13.8, "partly_crystallised": false, "strongest_bragg_peak_of_the_cations": 0.274, "barriers_ev": {"electrons": 0.996, "holes": 2.347}, "r2scan_gap_at_one_k_point_ev": 2.805, "largest_force_left_ev_angstrom": 0.082, "structure_from_learned_potential": {"lattice_angstrom": [[9.228, 5.328, 0.0], [-9.228, 5.328, 0.0], [0.0, 0.0, 43.825]], "sites_fractional": [["Si", 0.9978, 0.5013, 0.6243], ["Si", 0.1671, 0.8321, 0.6227], ["Si", 0.999, 0.0002, 0.6263], ["Si", 0.1658, 0.3334, 0.6263], ["Si", 0.3293, 0.6645, 0.6259], ["Si", 0.3321, 0.1657, 0.6247], ["Si", 0.496, 0.5037, 0.6283], ["Si", 0.6688, 0.8334, 0.6258], ["Si", 0.4988, 0.001, 0.6244], ["Si", 0.6702, 0.3344, 0.627], ["Si", 0.8276, 0.6656, 0.6236], ["Si", 0.8354, 0.1648, 0.6252], ["C", 0.1656, 0.6656, 0.6101], ["C", 0.334, 0.0011, 0.6092], ["C", 0.1657, 0.1665, 0.6115], ["C", 0.3309, 0.4988, 0.6115], ["C", 0.4998, 0.8335, 0.6123], ["C", 0.5013, 0.336, 0.6138], ["C", 0.6616, 0.6652, 0.6107], ["C", 0.8341, 0.9996, 0.6108], ["C", 0.6679, 0.1671, 0.6119], ["C", 0.8303, 0.4998, 0.6103], ["C", 0.9982, 0.8333, 0.6114], ["C", 0.9996, 0.3335, 0.6114], ["Si", 0.1666, 0.6662, 0.5674], ["Si", 0.3337, 0.0004, 0.567], ["Si", 0.1663, 0.1667, 0.5682], ["Si", 0.333, 0.4996, 0.5684], ["Si", 0.5, 0.8332, 0.5684], ["Si", 0.5006, 0.3345, 0.569], ["Si", 0.6649, 0.6659, 0.5679], ["Si", 0.8335, 0.9998, 0.5679], ["Si", 0.667, 0.1669, 0.5681], ["Si", 0.8323, 0.4996, 0.5676], ["Si", 0.9995, 0.8336, 0.5679], ["Si", 0.0002, 0.3333, 0.5681], ["C", 0.1667, 0.5, 0.5536], ["C", 0.3333, 0.8333, 0.5536], ["C", 0.1667, 1.0, 0.5536], ["C", 0.3333, 0.3333, 0.5536], ["C", 0.5, 0.6667, 0.5536], ["C", 0.5, 0.1667, 0.5536], ["C", 0.6667, 0.5, 0.5536], ["C", 0.8333, 0.8333, 0.5536], ["C", 0.6667, 1.0, 0.5536], ["C", 0.8333, 0.3333, 0.5536], ["C", 0.0, 0.6667, 0.5536], ["C", 0.0, 0.1667, 0.5536], ["Si", 0.1667, 0.5, 0.5104], ["Si", 0.3333, 0.8333, 0.5104], ["Si", 0.1667, 1.0, 0.5104], ["Si", 0.3333, 0.3333, 0.5104], ["Si", 0.5, 0.6667, 0.5104], ["Si", 0.5, 0.1667, 0.5104], ["Si", 0.6667, 0.5, 0.5104], ["Si", 0.8333, 0.8333, 0.5104], ["Si", 0.6667, 1.0, 0.5104], ["Si", 0.8333, 0.3333, 0.5104], ["Si", 0.0, 0.6667, 0.5104], ["Si", 0.0, 0.1667, 0.5104], ["C", 0.1667, 0.6667, 0.496], ["C", 0.3333, 0.0, 0.496], ["C", 0.1667, 0.1667, 0.496], ["C", 0.3333, 0.5, 0.496], ["C", 0.5, 0.8333, 0.496], ["C", 0.5, 0.3333, 0.496], ["C", 0.6667, 0.6667, 0.496], ["C", 0.8333, 0.0, 0.496], ["C", 0.6667, 0.1667, 0.496], ["C", 0.8333, 0.5, 0.496], ["C", 0.0, 0.8333, 0.496], ["C", 0.0, 0.3333, 0.496], ["Si", 0.1667, 0.6667, 0.4529], ["Si", 0.3333, 0.0, 0.4529], ["Si", 0.1667, 0.1667, 0.4529], ["Si", 0.3333, 0.5, 0.4529], ["Si", 0.5, 0.8333, 0.4529], ["Si", 0.5, 0.3333, 0.4529], ["Si", 0.6667, 0.6667, 0.4529], ["Si", 0.8333, 0.0, 0.4529], ["Si", 0.6667, 0.1667, 0.4529], ["Si", 0.8333, 0.5, 0.4529], ["Si", 0.0, 0.8333, 0.4529], ["Si", 0.0, 0.3333, 0.4529], ["C", 1.0, 0.5, 0.4387], ["C", 0.1667, 0.8333, 0.4387], ["C", 0.0, 0.0, 0.4387], ["C", 0.1667, 0.3333, 0.4387], ["C", 0.3333, 0.6667, 0.4387], ["C", 0.3333, 0.1667, 0.4387], ["C", 0.5, 0.5, 0.4387], ["C", 0.6667, 0.8333, 0.4387], ["C", 0.5, 1.0, 0.4387], ["C", 0.6667, 0.3333, 0.4387], ["C", 0.8333, 0.6667, 0.4387], ["C", 0.8333, 0.1667, 0.4387], ["Si", 1.0, 0.5, 0.3955], ["Si", 0.1667, 0.8333, 0.3955], ["Si", 0.0, 0.0, 0.3955], ["Si", 0.1667, 0.3333, 0.3955], ["Si", 0.3333, 0.6667, 0.3955], ["Si", 0.3333, 0.1667, 0.3955], ["Si", 0.5, 0.5, 0.3955], ["Si", 0.6667, 0.8333, 0.3955], ["Si", 0.5, 1.0, 0.3955], ["Si", 0.6667, 0.3333, 0.3955], ["Si", 0.8333, 0.6667, 0.3955], ["Si", 0.8333, 0.1667, 0.3955], ["C", 0.1667, 0.6667, 0.3811], ["C", 0.3333, 0.0, 0.3811], ["C", 0.1667, 0.1667, 0.3811], ["C", 0.3333, 0.5, 0.3811], ["C", 0.5, 0.8333, 0.3811], ["C", 0.5, 0.3333, 0.3811], ["C", 0.6667, 0.6667, 0.3811], ["C", 0.8333, 0.0, 0.3811], ["C", 0.6667, 0.1667, 0.3811], ["C", 0.8333, 0.5, 0.3811], ["C", 0.0, 0.8333, 0.3811], ["C", 0.0, 0.3333, 0.3811], ["H", 0.1667, 0.6667, 0.3567], ["H", 0.3333, 0.0, 0.3567], ["H", 0.1667, 0.1667, 0.3567], ["H", 0.3333, 0.5, 0.3567], ["H", 0.5, 0.8333, 0.3567], ["H", 0.5, 0.3333, 0.3567], ["H", 0.6667, 0.6667, 0.3567], ["H", 0.8333, 0.0, 0.3567], ["H", 0.6667, 0.1667, 0.3567], ["H", 0.8333, 0.5, 0.3567], ["H", 0.0, 0.8333, 0.3567], ["H", 0.0, 0.3333, 0.3567], ["Si", 0.9965, 0.5048, 0.9983], ["Si", 0.1664, 0.8344, 0.9988], ["Si", 0.01, 0.0028, 0.9981], ["Si", 0.1686, 0.3355, 0.001], ["Si", 0.3294, 0.6665, 0.0008], ["Si", 0.3369, 0.1696, 0.0007], ["Si", 0.5035, 0.5025, 0.9995], ["Si", 0.6653, 0.8348, 0.999], ["Si", 0.4994, 0.0016, 0.9997], ["Si", 0.6681, 0.3381, 0.9998], ["Si", 0.8319, 0.6713, 0.0009], ["Si", 0.8386, 0.1697, 0.9992], ["C", 0.1634, 0.6671, 0.014], ["C", 0.3329, 0.0003, 0.014], ["C", 0.1697, 0.17, 0.0147], ["C", 0.3352, 0.5015, 0.0138], ["C", 0.4994, 0.8346, 0.0145], ["C", 0.5024, 0.336, 0.0146], ["C", 0.6662, 0.6703, 0.0144], ["C", 0.8375, 0.0018, 0.012], ["C", 0.67, 0.1693, 0.0128], ["C", 0.8326, 0.5035, 0.0145], ["C", 0.0017, 0.8354, 0.0143], ["C", 0.0009, 0.3381, 0.0135], ["Si", 0.1656, 0.6668, 0.0572], ["Si", 0.3329, 0.9994, 0.0572], ["Si", 0.167, 0.1669, 0.0575], ["Si", 0.3339, 0.5001, 0.0573], ["Si", 0.4999, 0.8336, 0.0573], ["Si", 0.5006, 0.334, 0.0575], ["Si", 0.6664, 0.6674, 0.0574], ["Si", 0.8342, 0.0002, 0.0565], ["Si", 0.6675, 0.1671, 0.0569], ["Si", 0.8334, 0.5007, 0.0574], ["Si", 0.0006, 0.8339, 0.0572], ["Si", 0.9999, 0.3344, 0.0572], ["C", 0.1667, 0.5, 0.0717], ["C", 0.3333, 0.8333, 0.0717], ["C", 0.1667, 1.0, 0.0717], ["C", 0.3333, 0.3333, 0.0717], ["C", 0.5, 0.6667, 0.0717], ["C", 0.5, 0.1667, 0.0717], ["C", 0.6667, 0.5, 0.0717], ["C", 0.8333, 0.8333, 0.0717], ["C", 0.6667, 1.0, 0.0717], ["C", 0.8333, 0.3333, 0.0717], ["C", 0.0, 0.6667, 0.0717], ["C", 0.0, 0.1667, 0.0717], ["Si", 0.1667, 0.5, 0.1149], ["Si", 0.3333, 0.8333, 0.1149], ["Si", 0.1667, 1.0, 0.1149], ["Si", 0.3333, 0.3333, 0.1149], ["Si", 0.5, 0.6667, 0.1149], ["Si", 0.5, 0.1667, 0.1149], ["Si", 0.6667, 0.5, 0.1149], ["Si", 0.8333, 0.8333, 0.1149], ["Si", 0.6667, 1.0, 0.1149], ["Si", 0.8333, 0.3333, 0.1149], ["Si", 0.0, 0.6667, 0.1149], ["Si", 0.0, 0.1667, 0.1149], ["C", 0.1667, 0.6667, 0.1293], ["C", 0.3333, 0.0, 0.1293], ["C", 0.1667, 0.1667, 0.1293], ["C", 0.3333, 0.5, 0.1293], ["C", 0.5, 0.8333, 0.1293], ["C", 0.5, 0.3333, 0.1293], ["C", 0.6667, 0.6667, 0.1293], ["C", 0.8333, 0.0, 0.1293], ["C", 0.6667, 0.1667, 0.1293], ["C", 0.8333, 0.5, 0.1293], ["C", 0.0, 0.8333, 0.1293], ["C", 0.0, 0.3333, 0.1293], ["Si", 0.1667, 0.6667, 0.1724], ["Si", 0.3333, 0.0, 0.1724], ["Si", 0.1667, 0.1667, 0.1724], ["Si", 0.3333, 0.5, 0.1724], ["Si", 0.5, 0.8333, 0.1724], ["Si", 0.5, 0.3333, 0.1724], ["Si", 0.6667, 0.6667, 0.1724], ["Si", 0.8333, 0.0, 0.1724], ["Si", 0.6667, 0.1667, 0.1724], ["Si", 0.8333, 0.5, 0.1724], ["Si", 0.0, 0.8333, 0.1724], ["Si", 0.0, 0.3333, 0.1724], ["C", 1.0, 0.5, 0.1866], ["C", 0.1667, 0.8333, 0.1866], ["C", 0.0, 0.0, 0.1866], ["C", 0.1667, 0.3333, 0.1866], ["C", 0.3333, 0.6667, 0.1866], ["C", 0.3333, 0.1667, 0.1866], ["C", 0.5, 0.5, 0.1866], ["C", 0.6667, 0.8333, 0.1866], ["C", 0.5, 1.0, 0.1866], ["C", 0.6667, 0.3333, 0.1866], ["C", 0.8333, 0.6667, 0.1866], ["C", 0.8333, 0.1667, 0.1866], ["Si", 1.0, 0.5, 0.2298], ["Si", 0.1667, 0.8333, 0.2298], ["Si", 0.0, 0.0, 0.2298], ["Si", 0.1667, 0.3333, 0.2298], ["Si", 0.3333, 0.6667, 0.2298], ["Si", 0.3333, 0.1667, 0.2298], ["Si", 0.5, 0.5, 0.2298], ["Si", 0.6667, 0.8333, 0.2298], ["Si", 0.5, 1.0, 0.2298], ["Si", 0.6667, 0.3333, 0.2298], ["Si", 0.8333, 0.6667, 0.2298], ["Si", 0.8333, 0.1667, 0.2298], ["C", 0.1667, 0.6667, 0.2442], ["C", 0.3333, 0.0, 0.2442], ["C", 0.1667, 0.1667, 0.2442], ["C", 0.3333, 0.5, 0.2442], ["C", 0.5, 0.8333, 0.2442], ["C", 0.5, 0.3333, 0.2442], ["C", 0.6667, 0.6667, 0.2442], ["C", 0.8333, 0.0, 0.2442], ["C", 0.6667, 0.1667, 0.2442], ["C", 0.8333, 0.5, 0.2442], ["C", 0.0, 0.8333, 0.2442], ["C", 0.0, 0.3333, 0.2442], ["H", 0.1667, 0.6667, 0.2686], ["H", 0.3333, 0.0, 0.2686], ["H", 0.1667, 0.1667, 0.2686], ["H", 0.3333, 0.5, 0.2686], ["H", 0.5, 0.8333, 0.2686], ["H", 0.5, 0.3333, 0.2686], ["H", 0.6667, 0.6667, 0.2686], ["H", 0.8333, 0.0, 0.2686], ["H", 0.6667, 0.1667, 0.2686], ["H", 0.8333, 0.5, 0.2686], ["H", 0.0, 0.8333, 0.2686], ["H", 0.0, 0.3333, 0.2686], ["O", 0.8267, 0.6237, 0.8411], ["O", 0.8161, 0.5097, 0.9134], ["O", 0.8399, 0.1575, 0.6631], ["O", 0.2821, 0.1724, 0.7864], ["O", 0.7606, 0.1889, 0.8883], ["O", 0.8162, 0.8854, 0.7788], ["O", 0.6729, 0.3458, 0.9624], ["O", 0.9343, 0.262, 0.7181], ["O", 0.413, 0.3456, 0.8529], ["O", 0.7996, 0.9427, 0.8817], ["O", 0.3146, 0.0548, 0.8966], ["Hf", 0.3077, 0.1, 0.7465], ["O", 0.7917, 0.3859, 0.78], ["O", 0.0682, 0.8613, 0.8295], ["O", 0.325, 0.1386, 0.6621], ["Hf", 0.7099, 0.9433, 0.8083], ["Hf", 0.193, 0.4952, 0.8261], ["O", 0.776, 0.3818, 0.722], ["Hf", 0.7943, 0.3223, 0.9265], ["O", 0.6328, 0.2761, 0.8463], ["O", 0.0418, 0.0132, 0.9618], ["Hf", 0.5758, 0.7999, 0.8738], ["O", 0.5777, 0.7517, 0.7175], ["O", 0.2302, 0.7113, 0.8203], ["Si", 0.956, 0.9787, 0.7572], ["Hf", 0.7715, 0.2732, 0.8199], ["O", 0.0522, 0.1537, 0.9153], ["Hf", 0.4024, 0.9152, 0.8096], ["O", 0.7136, 0.5908, 0.7206], ["Hf", 0.6062, 0.5402, 0.8376], ["Hf", 0.8764, 0.553, 0.6912], ["O", 0.8938, 0.9685, 0.7216], ["Hf", 0.3931, 0.5911, 0.6972], ["O", 0.6069, 0.0536, 0.7219], ["O", 0.6929, 0.3362, 0.6648], ["Hf", 0.976, 0.6897, 0.9359], ["O", 0.0178, 0.6465, 0.771], ["Hf", 0.259, 0.1663, 0.8327], ["Hf", 0.4808, 0.823, 0.9408], ["O", 0.1917, 0.1807, 0.7243], ["Hf", 0.5003, 0.8642, 0.7416], ["O", 0.9871, 0.5103, 0.6608], ["O", 0.597, 0.5014, 0.7934], ["Hf", 0.9608, 0.4226, 0.7505], ["O", 0.4843, 0.5182, 0.6655], ["O", 0.8534, 0.1393, 0.8316], ["Hf", 0.0406, 0.168, 0.6945], ["Hf", 0.1383, 0.7719, 0.7343], ["O", 0.3728, 0.0527, 0.8358], ["O", 0.8642, 0.1881, 0.9599], ["Hf", 0.7351, 0.2062, 0.6952], ["O", 0.9819, 0.4613, 0.8301], ["O", 0.3033, 0.4585, 0.7319], ["O", 0.9949, 0.3446, 0.915], ["O", 0.483, 0.0129, 0.6627], ["O", 0.3213, 0.6679, 0.9637], ["O", 0.4972, 0.9948, 0.9625], ["Hf", 0.5124, 0.1071, 0.8788], ["O", 0.1586, 0.3213, 0.664], ["O", 0.1507, 0.3805, 0.8657], ["O", 0.4906, 0.2792, 0.7404], ["O", 0.5834, 0.2608, 0.9104], ["O", 0.9938, 0.0044, 0.6641], ["Si", 0.3245, 0.9933, 0.674], ["O", 0.3584, 0.3262, 0.9155], ["Hf", 0.3525, 0.4631, 0.8853], ["O", 0.8133, 0.6619, 0.6612], ["O", 0.0636, 0.0785, 0.855], ["O", 0.7012, 0.7757, 0.8372], ["O", 0.1532, 0.8243, 0.9611], ["Hf", 0.2172, 0.1047, 0.9286], ["O", 0.0467, 0.5664, 0.7179], ["O", 0.0804, 0.93, 0.7558], ["O", 0.191, 0.8472, 0.6598], ["Hf", 0.0098, 0.6626, 0.8164], ["Hf", 0.9236, 0.8514, 0.8612], ["O", 0.4219, 0.6007, 0.8461], ["O", 0.9797, 0.7594, 0.7071], ["O", 0.5188, 0.5043, 0.9626], ["O", 0.514, 0.8167, 0.7855], ["O", 0.1587, 0.329, 0.9631], ["Si", 0.0225, 0.2509, 0.9405], ["O", 0.6351, 0.0858, 0.7959], ["O", 0.8292, 0.6782, 0.9633], ["O", 0.425, 0.6612, 0.9056], ["Hf", 0.7776, 0.7821, 0.6968], ["O", 0.1153, 0.4396, 0.7789], ["O", 0.3385, 0.9284, 0.7657], ["Hf", 0.2087, 0.316, 0.766], ["O", 0.9935, 0.8171, 0.9001], ["O", 0.3208, 0.6573, 0.6626], ["Hf", 0.6589, 0.4477, 0.755], ["O", 0.2437, 0.3488, 0.8115], ["O", 0.5211, 0.9326, 0.8997], ["Hf", 0.9365, 0.1703, 0.8767], ["O", 0.3456, 0.1703, 0.9637], ["O", 0.3164, 0.733, 0.7232], ["O", 0.5446, 0.9173, 0.8424], ["O", 0.649, 0.8325, 0.9615], ["O", 0.6853, 0.8321, 0.6626], ["O", 0.2937, 0.972, 0.7099], ["Hf", 0.5836, 0.4397, 0.9267], ["O", 0.5923, 0.5618, 0.888], ["O", 0.978, 0.5093, 0.9606], ["O", 0.0112, 0.1435, 0.7688]]}, "structure_after_r2scan": {"lattice_angstrom": [[9.228, 5.328, 0.0], [-9.228, 5.328, 0.0], [0.0, 0.0, 43.825]], "sites_fractional": [["Si", 0.9983, 0.5009, 0.6244], ["Si", 0.167, 0.8314, 0.6227], ["Si", 0.9995, 0.9999, 0.626], ["Si", 0.1664, 0.3333, 0.6263], ["Si", 0.3298, 0.6645, 0.6257], ["Si", 0.3321, 0.165, 0.6248], ["Si", 0.4967, 0.5031, 0.6281], ["Si", 0.6694, 0.833, 0.626], ["Si", 0.499, 0.0004, 0.6244], ["Si", 0.6703, 0.3336, 0.627], ["Si", 0.8279, 0.6648, 0.6238], ["Si", 0.8352, 0.1639, 0.625], ["C", 0.1657, 0.6652, 0.6101], ["C", 0.3339, 0.0005, 0.6093], ["C", 0.1664, 0.1665, 0.6116], ["C", 0.3314, 0.4987, 0.6115], ["C", 0.5003, 0.8333, 0.6124], ["C", 0.5012, 0.335, 0.6139], ["C", 0.6626, 0.665, 0.6108], ["C", 0.8341, 0.999, 0.6107], ["C", 0.6678, 0.1663, 0.6118], ["C", 0.8308, 0.4994, 0.6105], ["C", 0.9984, 0.8325, 0.6115], ["C", 0.9999, 0.3331, 0.6116], ["Si", 0.1665, 0.666, 0.5675], ["Si", 0.3337, 0.0002, 0.5671], ["Si", 0.1664, 0.1667, 0.5682], ["Si", 0.333, 0.4995, 0.5684], ["Si", 0.5002, 0.8332, 0.5684], ["Si", 0.5006, 0.3343, 0.569], ["Si", 0.6651, 0.6659, 0.568], ["Si", 0.8335, 0.9997, 0.5679], ["Si", 0.6669, 0.1667, 0.5682], ["Si", 0.8323, 0.4995, 0.5677], ["Si", 0.9994, 0.8334, 0.5679], ["Si", 0.0003, 0.3333, 0.5682], ["C", 0.1667, 0.5, 0.5536], ["C", 0.3333, 0.8333, 0.5536], ["C", 0.1667, 1.0, 0.5536], ["C", 0.3333, 0.3333, 0.5536], ["C", 0.5, 0.6667, 0.5536], ["C", 0.5, 0.1667, 0.5536], ["C", 0.6667, 0.5, 0.5536], ["C", 0.8333, 0.8333, 0.5536], ["C", 0.6667, 1.0, 0.5536], ["C", 0.8333, 0.3333, 0.5536], ["C", 0.0, 0.6667, 0.5536], ["C", 0.0, 0.1667, 0.5536], ["Si", 0.1667, 0.5, 0.5104], ["Si", 0.3333, 0.8333, 0.5104], ["Si", 0.1667, 1.0, 0.5104], ["Si", 0.3333, 0.3333, 0.5104], ["Si", 0.5, 0.6667, 0.5104], ["Si", 0.5, 0.1667, 0.5104], ["Si", 0.6667, 0.5, 0.5104], ["Si", 0.8333, 0.8333, 0.5104], ["Si", 0.6667, 1.0, 0.5104], ["Si", 0.8333, 0.3333, 0.5104], ["Si", 0.0, 0.6667, 0.5104], ["Si", 0.0, 0.1667, 0.5104], ["C", 0.1667, 0.6667, 0.496], ["C", 0.3333, 0.0, 0.496], ["C", 0.1667, 0.1667, 0.496], ["C", 0.3333, 0.5, 0.496], ["C", 0.5, 0.8333, 0.496], ["C", 0.5, 0.3333, 0.496], ["C", 0.6667, 0.6667, 0.496], ["C", 0.8333, 0.0, 0.496], ["C", 0.6667, 0.1667, 0.496], ["C", 0.8333, 0.5, 0.496], ["C", 0.0, 0.8333, 0.496], ["C", 0.0, 0.3333, 0.496], ["Si", 0.1667, 0.6667, 0.4529], ["Si", 0.3333, 0.0, 0.4529], ["Si", 0.1667, 0.1667, 0.4529], ["Si", 0.3333, 0.5, 0.4529], ["Si", 0.5, 0.8333, 0.4529], ["Si", 0.5, 0.3333, 0.4529], ["Si", 0.6667, 0.6667, 0.4529], ["Si", 0.8333, 0.0, 0.4529], ["Si", 0.6667, 0.1667, 0.4529], ["Si", 0.8333, 0.5, 0.4529], ["Si", 0.0, 0.8333, 0.4529], ["Si", 0.0, 0.3333, 0.4529], ["C", 1.0, 0.5, 0.4387], ["C", 0.1667, 0.8333, 0.4387], ["C", 0.0, 0.0, 0.4387], ["C", 0.1667, 0.3333, 0.4387], ["C", 0.3333, 0.6667, 0.4387], ["C", 0.3333, 0.1667, 0.4387], ["C", 0.5, 0.5, 0.4387], ["C", 0.6667, 0.8333, 0.4387], ["C", 0.5, 1.0, 0.4387], ["C", 0.6667, 0.3333, 0.4387], ["C", 0.8333, 0.6667, 0.4387], ["C", 0.8333, 0.1667, 0.4387], ["Si", 1.0, 0.5, 0.3955], ["Si", 0.1667, 0.8333, 0.3955], ["Si", 0.0, 0.0, 0.3955], ["Si", 0.1667, 0.3333, 0.3955], ["Si", 0.3333, 0.6667, 0.3955], ["Si", 0.3333, 0.1667, 0.3955], ["Si", 0.5, 0.5, 0.3955], ["Si", 0.6667, 0.8333, 0.3955], ["Si", 0.5, 1.0, 0.3955], ["Si", 0.6667, 0.3333, 0.3955], ["Si", 0.8333, 0.6667, 0.3955], ["Si", 0.8333, 0.1667, 0.3955], ["C", 0.1667, 0.6667, 0.3811], ["C", 0.3333, 0.0, 0.3811], ["C", 0.1667, 0.1667, 0.3811], ["C", 0.3333, 0.5, 0.3811], ["C", 0.5, 0.8333, 0.3811], ["C", 0.5, 0.3333, 0.3811], ["C", 0.6667, 0.6667, 0.3811], ["C", 0.8333, 0.0, 0.3811], ["C", 0.6667, 0.1667, 0.3811], ["C", 0.8333, 0.5, 0.3811], ["C", 0.0, 0.8333, 0.3811], ["C", 0.0, 0.3333, 0.3811], ["H", 0.1667, 0.6667, 0.3567], ["H", 0.3333, 0.0, 0.3567], ["H", 0.1667, 0.1667, 0.3567], ["H", 0.3333, 0.5, 0.3567], ["H", 0.5, 0.8333, 0.3567], ["H", 0.5, 0.3333, 0.3567], ["H", 0.6667, 0.6667, 0.3567], ["H", 0.8333, 0.0, 0.3567], ["H", 0.6667, 0.1667, 0.3567], ["H", 0.8333, 0.5, 0.3567], ["H", 0.0, 0.8333, 0.3567], ["H", 0.0, 0.3333, 0.3567], ["Si", 0.9967, 0.5026, 0.9985], ["Si", 0.1653, 0.8331, 0.9989], ["Si", 0.0074, 0.0009, 0.9991], ["Si", 0.1669, 0.3334, 0.0011], ["Si", 0.3291, 0.6646, 0.0009], ["Si", 0.3354, 0.1671, 0.0007], ["Si", 0.5021, 0.4996, 0.9997], ["Si", 0.6657, 0.8323, 0.9997], ["Si", 0.499, 0.998, 0.9993], ["Si", 0.6669, 0.3347, 0.9997], ["Si", 0.8314, 0.6688, 0.0012], ["Si", 0.837, 0.167, 0.9998], ["C", 0.1636, 0.6662, 0.0139], ["C", 0.3328, 0.9986, 0.0138], ["C", 0.1691, 0.1687, 0.0148], ["C", 0.334, 0.4994, 0.0138], ["C", 0.4991, 0.8323, 0.0147], ["C", 0.5013, 0.3333, 0.0145], ["C", 0.6655, 0.6673, 0.0146], ["C", 0.8362, 0.0001, 0.0127], ["C", 0.6686, 0.1667, 0.0127], ["C", 0.8318, 0.5008, 0.0144], ["C", 0.0006, 0.8335, 0.0145], ["C", 0.9998, 0.3359, 0.0137], ["Si", 0.1655, 0.6666, 0.0571], ["Si", 0.3328, 0.999, 0.0571], ["Si", 0.1671, 0.1668, 0.0575], ["Si", 0.3337, 0.4997, 0.0573], ["Si", 0.4997, 0.8331, 0.0574], ["Si", 0.5004, 0.3334, 0.0574], ["Si", 0.6662, 0.6667, 0.0575], ["Si", 0.8339, 0.9999, 0.0568], ["Si", 0.6671, 0.1665, 0.0569], ["Si", 0.8332, 0.5001, 0.0573], ["Si", 0.0004, 0.8335, 0.0573], ["Si", 0.9997, 0.3341, 0.0572], ["C", 0.1667, 0.5, 0.0717], ["C", 0.3333, 0.8333, 0.0717], ["C", 0.1667, 1.0, 0.0717], ["C", 0.3333, 0.3333, 0.0717], ["C", 0.5, 0.6667, 0.0717], ["C", 0.5, 0.1667, 0.0717], ["C", 0.6667, 0.5, 0.0717], ["C", 0.8333, 0.8333, 0.0717], ["C", 0.6667, 1.0, 0.0717], ["C", 0.8333, 0.3333, 0.0717], ["C", 0.0, 0.6667, 0.0717], ["C", 0.0, 0.1667, 0.0717], ["Si", 0.1667, 0.5, 0.1149], ["Si", 0.3333, 0.8333, 0.1149], ["Si", 0.1667, 1.0, 0.1149], ["Si", 0.3333, 0.3333, 0.1149], ["Si", 0.5, 0.6667, 0.1149], ["Si", 0.5, 0.1667, 0.1149], ["Si", 0.6667, 0.5, 0.1149], ["Si", 0.8333, 0.8333, 0.1149], ["Si", 0.6667, 1.0, 0.1149], ["Si", 0.8333, 0.3333, 0.1149], ["Si", 0.0, 0.6667, 0.1149], ["Si", 0.0, 0.1667, 0.1149], ["C", 0.1667, 0.6667, 0.1293], ["C", 0.3333, 0.0, 0.1293], ["C", 0.1667, 0.1667, 0.1293], ["C", 0.3333, 0.5, 0.1293], ["C", 0.5, 0.8333, 0.1293], ["C", 0.5, 0.3333, 0.1293], ["C", 0.6667, 0.6667, 0.1293], ["C", 0.8333, 0.0, 0.1293], ["C", 0.6667, 0.1667, 0.1293], ["C", 0.8333, 0.5, 0.1293], ["C", 0.0, 0.8333, 0.1293], ["C", 0.0, 0.3333, 0.1293], ["Si", 0.1667, 0.6667, 0.1724], ["Si", 0.3333, 0.0, 0.1724], ["Si", 0.1667, 0.1667, 0.1724], ["Si", 0.3333, 0.5, 0.1724], ["Si", 0.5, 0.8333, 0.1724], ["Si", 0.5, 0.3333, 0.1724], ["Si", 0.6667, 0.6667, 0.1724], ["Si", 0.8333, 0.0, 0.1724], ["Si", 0.6667, 0.1667, 0.1724], ["Si", 0.8333, 0.5, 0.1724], ["Si", 0.0, 0.8333, 0.1724], ["Si", 0.0, 0.3333, 0.1724], ["C", 1.0, 0.5, 0.1866], ["C", 0.1667, 0.8333, 0.1866], ["C", 0.0, 0.0, 0.1866], ["C", 0.1667, 0.3333, 0.1866], ["C", 0.3333, 0.6667, 0.1866], ["C", 0.3333, 0.1667, 0.1866], ["C", 0.5, 0.5, 0.1866], ["C", 0.6667, 0.8333, 0.1866], ["C", 0.5, 1.0, 0.1866], ["C", 0.6667, 0.3333, 0.1866], ["C", 0.8333, 0.6667, 0.1866], ["C", 0.8333, 0.1667, 0.1866], ["Si", 1.0, 0.5, 0.2298], ["Si", 0.1667, 0.8333, 0.2298], ["Si", 0.0, 0.0, 0.2298], ["Si", 0.1667, 0.3333, 0.2298], ["Si", 0.3333, 0.6667, 0.2298], ["Si", 0.3333, 0.1667, 0.2298], ["Si", 0.5, 0.5, 0.2298], ["Si", 0.6667, 0.8333, 0.2298], ["Si", 0.5, 1.0, 0.2298], ["Si", 0.6667, 0.3333, 0.2298], ["Si", 0.8333, 0.6667, 0.2298], ["Si", 0.8333, 0.1667, 0.2298], ["C", 0.1667, 0.6667, 0.2442], ["C", 0.3333, 0.0, 0.2442], ["C", 0.1667, 0.1667, 0.2442], ["C", 0.3333, 0.5, 0.2442], ["C", 0.5, 0.8333, 0.2442], ["C", 0.5, 0.3333, 0.2442], ["C", 0.6667, 0.6667, 0.2442], ["C", 0.8333, 0.0, 0.2442], ["C", 0.6667, 0.1667, 0.2442], ["C", 0.8333, 0.5, 0.2442], ["C", 0.0, 0.8333, 0.2442], ["C", 0.0, 0.3333, 0.2442], ["H", 0.1667, 0.6667, 0.2686], ["H", 0.3333, 0.0, 0.2686], ["H", 0.1667, 0.1667, 0.2686], ["H", 0.3333, 0.5, 0.2686], ["H", 0.5, 0.8333, 0.2686], ["H", 0.5, 0.3333, 0.2686], ["H", 0.6667, 0.6667, 0.2686], ["H", 0.8333, 0.0, 0.2686], ["H", 0.6667, 0.1667, 0.2686], ["H", 0.8333, 0.5, 0.2686], ["H", 0.0, 0.8333, 0.2686], ["H", 0.0, 0.3333, 0.2686], ["O", 0.85, 0.6356, 0.8439], ["O", 0.8116, 0.5001, 0.9137], ["O", 0.8395, 0.1554, 0.6628], ["O", 0.2813, 0.1666, 0.7863], ["O", 0.7562, 0.1885, 0.8839], ["O", 0.8197, 0.885, 0.7786], ["O", 0.6683, 0.3372, 0.962], ["O", 0.9338, 0.2555, 0.7173], ["O", 0.404, 0.3292, 0.8526], ["O", 0.8007, 0.9392, 0.8835], ["O", 0.3103, 0.0284, 0.8995], ["Hf", 0.3113, 0.0982, 0.7461], ["O", 0.8003, 0.37, 0.7794], ["O", 0.0839, 0.8778, 0.8296], ["O", 0.3243, 0.1369, 0.6623], ["Hf", 0.7133, 0.9376, 0.8091], ["Hf", 0.1953, 0.4922, 0.827], ["O", 0.7774, 0.3757, 0.722], ["Hf", 0.7871, 0.3121, 0.9254], ["O", 0.6549, 0.3192, 0.8445], ["O", 0.0365, 0.013, 0.9627], ["Hf", 0.574, 0.7867, 0.8727], ["O", 0.572, 0.7393, 0.7173], ["O", 0.2362, 0.716, 0.8204], ["Si", 0.9565, 0.9767, 0.7563], ["Hf", 0.7832, 0.2748, 0.8209], ["O", 0.0509, 0.1464, 0.9158], ["Hf", 0.4116, 0.92, 0.8092], ["O", 0.7168, 0.5864, 0.7215], ["Hf", 0.6277, 0.488, 0.8413], ["Hf", 0.8763, 0.5487, 0.6913], ["O", 0.8927, 0.9637, 0.721], ["Hf", 0.3854, 0.5822, 0.6963], ["O", 0.6105, 0.0485, 0.7222], ["O", 0.6938, 0.3344, 0.6648], ["Hf", 0.9732, 0.6813, 0.9363], ["O", 0.0157, 0.6465, 0.7716], ["Hf", 0.2499, 0.1505, 0.8318], ["Hf", 0.4854, 0.8122, 0.941], ["O", 0.1941, 0.176, 0.7241], ["Hf", 0.4997, 0.8568, 0.7406], ["O", 0.9882, 0.5082, 0.6611], ["O", 0.6171, 0.4931, 0.7958], ["Hf", 0.9669, 0.4129, 0.7495], ["O", 0.4859, 0.517, 0.6654], ["O", 0.8612, 0.1362, 0.8309], ["Hf", 0.0448, 0.1664, 0.694], ["Hf", 0.1354, 0.7689, 0.7346], ["O", 0.3869, 0.0578, 0.8376], ["O", 0.8601, 0.1811, 0.9605], ["Hf", 0.7338, 0.2012, 0.6948], ["O", 0.9865, 0.466, 0.8302], ["O", 0.2872, 0.4482, 0.7304], ["O", 0.9837, 0.3284, 0.915], ["O", 0.4837, 0.0128, 0.6629], ["O", 0.3217, 0.6648, 0.9638], ["O", 0.4992, 0.9859, 0.9623], ["Hf", 0.4985, 0.0813, 0.8804], ["O", 0.1627, 0.3236, 0.6641], ["O", 0.1469, 0.3736, 0.8666], ["O", 0.4944, 0.2799, 0.743], ["O", 0.5772, 0.2449, 0.9099], ["O", 0.9973, 0.0052, 0.6637], ["Si", 0.3244, 0.9916, 0.6739], ["O", 0.3514, 0.3096, 0.9147], ["Hf", 0.3518, 0.4515, 0.8841], ["O", 0.8126, 0.6582, 0.6614], ["O", 0.0634, 0.0768, 0.8566], ["O", 0.7107, 0.7833, 0.8379], ["O", 0.1498, 0.8265, 0.961], ["Hf", 0.2056, 0.0846, 0.9297], ["O", 0.045, 0.5636, 0.7185], ["O", 0.0812, 0.9289, 0.7557], ["O", 0.1911, 0.8459, 0.6598], ["Hf", 0.0264, 0.6749, 0.8166], ["Hf", 0.9258, 0.8508, 0.862], ["O", 0.4022, 0.5989, 0.8478], ["O", 0.9794, 0.757, 0.707], ["O", 0.5149, 0.4968, 0.9627], ["O", 0.5209, 0.823, 0.7848], ["O", 0.154, 0.3263, 0.9632], ["Si", 0.0174, 0.2398, 0.9411], ["O", 0.6333, 0.0882, 0.7998], ["O", 0.8304, 0.6746, 0.9636], ["O", 0.4392, 0.6499, 0.9069], ["Hf", 0.7744, 0.7749, 0.6968], ["O", 0.1222, 0.4411, 0.7787], ["O", 0.3396, 0.9278, 0.7658], ["Hf", 0.2096, 0.3109, 0.7664], ["O", 0.996, 0.819, 0.9016], ["O", 0.321, 0.658, 0.6625], ["Hf", 0.6702, 0.4444, 0.7561], ["O", 0.2312, 0.3342, 0.8126], ["O", 0.5183, 0.9191, 0.9], ["Hf", 0.9357, 0.1628, 0.8769], ["O", 0.3414, 0.1658, 0.9635], ["O", 0.3135, 0.7285, 0.7233], ["O", 0.5418, 0.9088, 0.843], ["O", 0.6534, 0.8282, 0.9624], ["O", 0.6865, 0.8314, 0.6629], ["O", 0.2965, 0.9699, 0.7099], ["Hf", 0.5695, 0.419, 0.9276], ["O", 0.5894, 0.5388, 0.8867], ["O", 0.9803, 0.5084, 0.9608], ["O", 0.0112, 0.1432, 0.7673]]}, "definitions": "The barrier for holes is the channel's valence edge less the insulator's, and that for electrons is the insulator's conduction edge less the channel's. By our own rule, the glass's valence edge passes over one filled level for every 20 anions, which in oxides usually puts it 0.2 to 0.7 eV under the highest, and with nitrogen can put it further. Its conduction edge passes over up to as many empty levels that are spread over fewer than ten atoms.", "run_times": ["r²SCAN and HSE06 on the channel's crystal (8 atoms): 8 s on 16 vCPUs (Intel Xeon).", "melt, quench and vibrations of the glass with PET-MAD, 6 runs (99 atoms): 1,576 to 2,757 s each on 4 vCPUs (AMD EPYC).", "r²SCAN relaxation of the glass in the DFT code, 6 runs (99 atoms): 158 to 299 s each on 16 vCPUs (AMD EPYC, Intel Xeon).", "levels of the glass in the DFT code, once with HSE06 and twice with dielectric-dependent PBE0, 6 runs (99 atoms): 419 to 753 s each on 16 vCPUs (AMD EPYC, Intel Xeon).", "melt and quench of the insulator on the channel with PET-MAD, 10 runs (273 atoms): 605 to 1,688 s each on 16 vCPUs (AMD EPYC, Intel Xeon).", "r²SCAN relaxation of the stack in the DFT code, 10 runs (369 atoms): 255 to 599 s each on 16 vCPUs (Intel Xeon)."]}